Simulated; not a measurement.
{"formula": "SrLa2Rh2", "space_group": "C2/m", "property": "orbital make-up of the electronic states", "method": {"name": "r²SCAN, with Löwdin's projections of the states", "program": "our DFT code", "known_error": "In our tests on 61 crystals, our DFT code and VASP agreed within 0.05 eV on a centre and 1 point on a share nine times in ten, but another choice of orbitals often changes a share by 10 to 60% of itself, and typically moves a centre by 0.1 eV, or by 0.3 for an early metal's d and 0.7 for a metal's p."}, "notes": ["Our DFT code projects the states on free atoms' orbitals, made orthogonal by Löwdin's method, and our own script averages over energy, so counts and shares are approximate.", "A shell's centre is the mean energy of the middle 80% of its filled states, over all its element's atoms, and its marks are the means around their 10% and 90% points. Its count includes its share of the bonds, so a formally empty shell has one too.", "Energies are from the Fermi level, and states are counted down to −12 eV, or −17 for La 5d. A shell may have gaps between its marks, so its centre is a mean and needn't be a level. Weight in a distant band can pull a mark far out, and the centre too.", "Densities of states are of both spins, and are converged to about 5%, except beside narrow peaks and in dips. Those at the Fermi level are averaged over about 0.1 eV, so beside a steep edge they take in its tail.", "The rest of the states lies in shells that aren't named, such as most elements' outer s, or in no orbital, as between the atoms. Most metals' empty p shells aren't projected on, so their neighbours' counts and shares take in part of that weight.", "The empty d shell of Sr is projected on for the shares, and not for the counts.", "The d shells of Sr and La are wide enough to take in part of the neighbours' states, so their weight in the filled states and at the Fermi level can be too high.", "The f shell of La is empty in the free atom, so its count is mixed in from other states, and its weight in the filled states and at the Fermi level depends much on the projection."], "values": {"filled_shells": {"La 5d": {"electrons_per_atom": 2.1, "centre_eV": -2.07, "lower_mark_eV": -3.3, "upper_mark_eV": -0.4}, "La 4f": {"electrons_per_atom": 0.2, "centre_eV": -2.11, "lower_mark_eV": -2.9, "upper_mark_eV": -1.0}, "Rh 4d": {"electrons_per_atom": 8.5, "centre_eV": -2.31, "lower_mark_eV": -3.1, "upper_mark_eV": -1.6}}, "states_at_the_fermi_level_per_eV_per_atom": 0.63, "mean_states_per_eV_per_atom_in_ranges_from_the_fermi_level": {"−1.5 to 0 eV": 0.59, "−0.3 to 0 eV": 0.45, "0 to 0.3 eV": 0.64, "0 to 1.5 eV": 0.89}, "shares_at_the_fermi_level_percent": {"La 5d": 44, "Sr 4d": 16, "Rh 4d": 11, "La 4f": 3, "the rest": 27}, "states_at_the_fermi_level_per_eV_per_atom_of_its_element": {"Sr 4d": 0.49, "La 5d": 0.69, "La 4f": 0.049, "Rh 4d": 0.17}}, "structure": {"cell": {"a": 15.833, "b": 4.272, "c": 9.506, "beta": 104.59}, "sites": [["Sr", "4i", 0.0315, 0, 0.2952], ["La", "4i", 0.2988, 0, 0.3665], ["La", "4i", 0.3489, 0, 0.9828], ["Rh", "4i", 0.1708, 0, 0.8232], ["Rh", "4i", 0.3254, 0, 0.684]], "relaxed_in": "r²SCAN", "starting_structure": "a calculated one from the Alexandria database"}, "ground_state": {"method": "r²SCAN", "program": "our DFT code", "energy_above_hull_meV_per_atom": 61, "magnetic_order": "none"}, "notes_on_the_results": {"notes": ["Within 1.5 eV of the Fermi level the density of states, per eV and atom and averaged over about 0.1 eV, is highest (1.45) at +1.45 eV. Within 1.5 eV of the Fermi level it is lowest (0.34) at −0.35 eV."]}, "run_times": {"this_property": ["Our DFT code, r²SCAN single point with density of states, 2 runs (10 atoms, 324 k-points, 1,792-point k-mesh for the density of states): 64 to 91 s each on 16 vCPUs (AMD EPYC).", "Of these, the runs added for the analysis of the shells (methods run: r²SCAN) used 17 vCPU-minutes.", "Of these, the runs added for the analysis of the Fermi level (methods run: r²SCAN) used 24 vCPU-minutes.", "A calculation may also rest on runs that weren't added for it."]}}